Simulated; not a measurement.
{"formula": "YHSe", "space_group": "P-6m2", "property": "orbital make-up of the electronic states", "method": {"name": "r²SCAN, with Löwdin's projections of the states", "program": "our DFT code", "known_error": "In our tests on 61 crystals, our DFT code and VASP agreed within 0.05 eV on a centre and 1 point on a share nine times in ten, but another choice of orbitals often changes a share by 10 to 60% of itself, and typically moves a centre by 0.1 eV, or by 0.3 for an early metal's d and 0.7 for a metal's p."}, "notes": ["Our DFT code projects the states on free atoms' orbitals, made orthogonal by Löwdin's method, and our own script averages over energy, so counts and shares are approximate.", "A shell's centre is the mean energy of the middle 80% of its filled states, over all its element's atoms, and its marks are the means around their 10% and 90% points. Its count includes its share of the bonds, so a formally empty shell has one too.", "Energies are from the valence-band top, and states are counted down to −12 eV, or −17 for Y 4d and Se 4p. A shell may have gaps between its marks, so its centre is a mean and needn't be a level. Weight in a distant band can pull a mark far out, and the centre too.", "The shares of the highest filled and the lowest empty state are means over any states that are degenerate with them. Those within 0.3 eV can differ, since a flatter band nearby can outweigh that state.", "The rest of the states lies in shells that aren't named, such as most elements' outer s, or in no orbital, as between the atoms. Most metals' empty p shells aren't projected on, so their neighbours' counts and shares take in part of that weight.", "The d shell of Y is wide enough to take in part of the neighbours' states, so its weight in the filled states can be too high.", "These states are calculated without spin–orbit coupling, which would split Se 4p.", "The remaining notes are on the crystal's structure and ground state.", "The gap in r²SCAN is typically 20 to 30% too narrow, by our tests."], "values": {"filled_shells": {"Y 4d": {"electrons_per_atom": 2.0, "centre_eV": null, "lower_mark_eV": null, "upper_mark_eV": -1.4}, "H 1s": {"electrons_per_atom": 1.2, "centre_eV": -3.27, "lower_mark_eV": -4.9, "upper_mark_eV": -1.3}, "Se 4p": {"electrons_per_atom": 4.6, "centre_eV": -2.5, "lower_mark_eV": -4.5, "upper_mark_eV": -1.3}}, "shares_within_0.3_eV_of_the_valence_band_top_percent": {"Se 4p": 46, "H 1s": 39, "Y 4d": 13, "the rest": 2}, "shares_within_0.3_eV_of_the_conduction_band_bottom_percent": {"Y 4d": 67, "H 1s": 9, "Se 4p": 2, "the rest": 22}, "shares_of_the_highest_filled_state_percent": {"Se 4p": 48, "H 1s": 42, "Y 4d": 8, "the rest": 2}, "shares_of_the_lowest_empty_state_percent": {"Y 4d": 65, "H 1s": 10, "the rest": 24}}, "structure": {"cell": {"a": 3.839, "c": 3.919}, "sites": [["Y", "1a", 0, 0, 0], ["H", "1c", "1/3", "2/3", 0], ["Se", "1f", "2/3", "1/3", 0.5]], "relaxed_in": "r²SCAN", "starting_structure": "a calculated one from the Materials Project"}, "ground_state": {"method": "r²SCAN", "program": "our DFT code", "energy_above_hull_meV_per_atom": 0, "magnetic_order": "none"}, "notes_on_the_results": {"notes": ["Part of Y 4d lies far down, among the s bands, which pull its lower mark down to −8.8 eV, and can pull its centre too, which comes out at −2.89 eV, so neither is given as a value.", "The remaining notes are on the crystal's structure and ground state.", "An estimate puts this formula's other structure higher. It rests on a stored DFT result in our DFT code's r²SCAN+rVV10, shifted by a fit to the scale of our DFT code's r²SCAN. Only the shift depends on a structure that a learned potential relaxed."]}, "run_times": {"this_property": ["Our DFT code, r²SCAN single point with density of states (3 atoms, 448 k-points, 4,046-point k-mesh for the density of states): 8 s on 4 vCPUs (AMD EPYC)."]}}